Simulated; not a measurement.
{"formula": "HoRhZn", "space_group": "Pnma", "property": "optical response and colour of a metal", "method": {"name": "r²SCAN", "program": "our DFT code", "known_error": "In our tests on 21 metals, its reflectance near 633 nm missed the measured one by 4 percentage points in the median, but by 19 to 28 in copper, TiN and AuAl₂, and in an earlier test by 38 in VN."}, "notes": ["The spectrum is that of independent particles, without local fields or spin–orbit coupling. The free electrons' damping isn't calculated, but taken as 0.1 eV. The transitions between bands are smeared by 0.1 eV, and their lifetimes, which would smooth peaks and dips, are left out.", "A reflectance is a flat surface's at normal incidence, and the colour is that of its mirror reflection in daylight. They and ε are means over polarisations. The film is free-standing and has that mean ε, and the sunlight is AM1.5G. The sphere is far smaller than the wavelength, and a value for a range is a mean over photon energy. The dip is the lowest clear local minimum from 390 to 750 nm, and its place is only rough.", "The 4f electrons of Ho are held in the core, so every transition from or to them is missing.", "The lowest plasmon is taken as the first energy at which ε₁ rises through zero with an ε₂ under 2, or under 5 if that zero is sharp. The strongest peak of energy loss can lie far higher. Over 8 eV ε₁ often grazes zero, so the plasmon can be many eV wide, and another zero could have counted. Its energy hasn't been tested against measurement.", "The remaining notes are on the crystal's structure and ground state.", "Ho is calculated as trivalent, with its 4f electrons held in the core, so their moment and levels are left out. Its PAW file is pslibrary's, regenerated with an added f projector that was set by agreement with VASP."], "structure": {"cell": {"a": 6.869, "b": 3.984, "c": 8.011}, "sites": [["Ho", "4c", 0.0397, 0.25, 0.1843], ["Rh", "4c", 0.2548, 0.25, 0.8766], ["Zn", "4c", 0.1357, 0.25, 0.5633]], "relaxed_in": "r²SCAN", "starting_structure": "a calculated one from the Materials Project"}, "values": {"unscreened_plasma_energy_of_free_electrons_eV": 4.05, "least_unscreened_plasma_energy_over_polarisations_eV": 3.12, "polarisation_of_plasmon_and_onset": "along b", "lowest_plasmon_eV": 13.69, "interband_onset_eV": null, "reflectance_percent": {"450 nm": 54, "550 nm": 56, "633 nm": 57, "650 nm": 57}, "permittivity_at_633_nm": {"ε1": -1.8, "ε2": 23}, "dip_in_reflectance": {"wavelength_nm": 430, "reflectance_percent": 54}, "interband_ε2": {"0.5 eV": 70, "0.75 eV": 39, "1 eV": 36, "1.25 eV": 29, "1.5 eV": 25, "2 eV": 22, "3 eV": 16, "5 eV": 5.9}, "plasmonic_quality_−ε1/ε2_at_633_nm": 0.08, "colour_CIELAB": {"L*": 80, "a*": 0, "b*": 2, "C*": 2}, "sunlight_absorbed_by_an_opaque_piece_percent": 40, "daylight_through_a_10_nm_film_percent": 22, "width_of_hyperbolic_range_eV": 0.0, "absorption_of_a_small_sphere_in_water_um2_per_um3": {"400 to 700 nm": 14, "700 to 1350 nm": 5.2}, "mean_interband_ε2_from_800_to_2500_nm": 37}, "ground_state": {"method": "r²SCAN", "program": "our DFT code", "energy_above_hull_meV_per_atom": 0, "magnetic_order_without_4f_moments": "none"}, "notes_on_the_results": {"notes": ["The free electrons' plasma energy is 4.05 eV (4.2 along a, 4.7 along b and 3.1 along c). The plasmon is given for light polarised along b, where the crystal conducts best. That polarisation's ε₁ first rises through zero at 1.43 eV, but with an ε₂ of 24 that is too damped to count as a plasmon. The lowest zero that is sharp, or has little loss, is the plasmon at 13.69 eV.", "For light polarised along b, the ε₂ of the transitions between bands is already over 1 at 0.3 eV, the lowest energy that is looked at, so no onset is given. A clear window, in which it stays under 1 just above the plasmon, is looked for only where the plasmon lies under 5 eV.", "At 633 nm, by axis, ε is −4.0 + 25i along a, −2.2 + 26i along b and 0.68 + 18i along c. Depending on the polarisation, it reflects 60% along a, 59% along b and 51% along c, a contrast of 9 points.", "The absorption of a small sphere of it in water has no strong, clear peak between 0.5 and 5 eV, but rises to 88 μm² per μm³ by 5 eV. The sphere's plasmon needs ε₁ near −3.5 and a small ε₂.", "From 1.90 eV to 2.79 eV, ε₁ is negative for one polarisation and positive for another, and that is the widest of several such stretches. But to count as hyperbolic it has to be larger in size than ε₂ in both, and no such range is 0.05 eV wide. Within that stretch it comes nearest at 2.56 eV, where ε is −4.3 + 16i along a, −5.1 + 18i along b and 2.1 + 17i along c."]}, "run_times": {"this_property": ["Our DFT code, r²SCAN single point with independent-particle optics (12 atoms, 280 k-points, 105 empty bands): 44 min on 4 vCPUs (AMD EPYC)."]}}